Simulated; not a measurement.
{"formula": "Cd4TeSe3", "space_group": "R3m", "property": "point defect", "of": {"defect": "Te vacancy"}, "method": {"name": "DD-RSH-CAM supercell at one k-point, with the atoms held where r²SCAN+rVV10 left them after a search in PBEsol, and corrected for its size", "program": "VASP 6.6.1, with our DFT code for the band gap and the permittivities, and pydefect 0.10.1 for the correction", "known_error": "Seven anion vacancies' levels were 0.2 eV from measured ones on average."}, "notes": ["Those differ slightly, which adds to the error of any difference between the runs, and can by itself fail a check.", "Charges from +2 to 0 were calculated, in a supercell of 56 atoms whose images lie 11.6 Å apart. There, at one mean-value k-point, away from Γ, VASP relaxed seven defect structures with PBEsol, and then, with r²SCAN+rVV10, the best at each charge that the defect held. A relaxation stops, often at its first step in the second functional, once it is predicted to gain under 4 meV more in the first or 8 meV in the second, and that gain is counted. One that runs out of steps may have up to 50 meV left. The size correction (after Kumagai and Oba) uses a static permittivity of 9.8 to 10.0 by axis, from our DFT code's perturbation theory with r²SCAN. That functional gives this crystal a direct gap of only 0.53 eV, so the permittivity is a rough one, from a coarse k-mesh that avoids the points of high symmetry.", "The remaining notes are on the crystal's structure and ground state.", "The ground state's two gaps alone don't show whether spin–orbit coupling has inverted the bands.", "With spin–orbit coupling a gap in r²SCAN+rVV10 is usually too narrow, unless the bands are inverted, so it needn't be nearer the real one than the gap without."], "caution": "Some of these results are doubtful; see the notes after them.", "structure": {"cell": {"a": 4.388, "c": 42.991}, "sites": [["Cd", "3a", 0, 0, 0], ["Cd", "3a", 0, 0, 0.2419], ["Cd", "3a", 0, 0, 0.4943], ["Cd", "3a", 0, 0, 0.747], ["Te", "3a", 0, 0, 0.3074], ["Se", "3a", 0, 0, 0.0612], ["Se", "3a", 0, 0, 0.5559], ["Se", "3a", 0, 0, 0.8085]], "relaxed_in": "r²SCAN+rVV10", "starting_structure": "a calculated one from the Alexandria database"}, "values": {"host_band_gap_eV": 1.31, "stable_charges": [2, 0], "further_charges_may_be_stable": true, "transition_levels": [{"charges": "+2/0", "above_valence_band_eV": 0.58, "below_conduction_band_eV": 0.73}]}, "ground_state": {"method": "r²SCAN+rVV10", "program": "our DFT code", "energy_above_hull_meV_per_atom": 14, "magnetic_order": "none"}, "notes_on_the_results": {"notes": ["VASP then ran DD-RSH-CAM on two of the defect's structures and on the perfect cell, with the atoms held. Those are the states that were stable in r²SCAN or might become so, and the hybrid hasn't tested any other charge. The valence-band top is the perfect cell's highest level, moved by r²SCAN's step from its k-point to the true top, and the gap of 1.3 eV is DD-RSH-CAM's by our DFT code. These values leave out spin–orbit coupling, which narrows the ground state's gap by 0.26 eV. DD-RSH-CAM's share of exact exchange falls from 100% at short range to 14% at long range, which is the inverse of the crystal's electronic permittivity, and is half way between at 0.4 Å.", "As the Fermi level rises through the gap, the defect's charge goes from +2 to 0. (+2/0) lies 0.58 eV above the valence-band top and 0.73 eV below the conduction-band bottom. It takes more than one electron at once (negative U), and there the charge +1 lies at most 0.58 eV higher (as 0 with a free hole). No negative state was found to be stable in the gap.", "Counting from the valence-band top, the study from r²SCAN+rVV10's energies, in HSE06's gap of 0.9 eV, has (+2/0) at 0.15 eV. That puts (+2/0) 0.77 eV below HSE06's conduction-band bottom.", "At a charge of +2, its 4 nearest Cd (at first 2.77 to 2.82 Å away) move about 0.5 Å outwards. At a charge of 0, its 4 nearest Cd (at first 2.77 to 2.82 Å away) move by up to 0.6 Å outwards and 0.7 Å inwards.", "No run was made at a negative charge, since the search stops where PBEsol shows no level of the defect's own for more electrons, so such a state isn't ruled out.", "The remaining notes are on the crystal's structure and ground state.", "Another structure of this formula, one from the Materials Project in space group Pmm2, lies 6 meV per atom below the crystal.", "In r²SCAN+rVV10, a gap as narrow as this crystal's is often half the real one, or less."]}, "run_times": {"this_property": ["Our DFT code, r²SCAN DFPT permittivity and Born charges with their ground state (8 atoms, 196 k-points, further k-points of its own for the field's response): 56 s on 16 vCPUs (AMD EPYC).", "Our DFT code, RPA@r²SCAN dielectric matrix at one q-point with its ground state (8 atoms, 4 k-points, 997 empty bands, 150 eV screening cutoff): 18 s on 16 vCPUs (AMD EPYC).", "Our DFT code, DD-RSH-CAM single point (8 atoms, 100 k-points): 80 min on 16 vCPUs (AMD EPYC).", "Our DFT code, r²SCAN single point, 2 runs (8 atoms): 10 s (49 k-points) and 12 s (196 k-points) on 4 vCPUs (AMD EPYC).", "Our DFT code, r²SCAN single point with band energies, 3 runs (8 atoms): from 11 s (100 k-points, bands at 4 k-points) to 22 s (98 k-points, bands at 59 k-points) on 4 vCPUs (AMD EPYC), summing to 45 s.", "Our DFT code, HSE06 single point (8 atoms, 100 k-points): 40 min on 16 vCPUs (AMD EPYC).", "Our DFT code, r²SCAN DFPT permittivity and Born charges with their ground state (8 atoms, 49 k-points): 7.3 min on 4 vCPUs (AMD EPYC).", "Our DFT code, r²SCAN DFPT Γ-point phonons with their ground state (8 atoms, 49 k-points): 9.7 min on 16 vCPUs (AMD EPYC).", "pydefect, finite-size charge corrections, 6 runs: 2 to 3 s each on 4 vCPUs, summing to 16 s.", "Its runs, timed or not, include those on the perfect crystal, and the semilocal search for the defect's structures."]}}